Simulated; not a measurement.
{"formula": "Ba(BF4)3", "space_group": "P6_3/m", "property": "band gap", "method": {"name": "HSE06, without phonons or spin–orbit coupling", "program": "dft", "known_error": "In our tests HSE06 and r²SCAN disagreed on which magnets are half-metals, as on Co₂MnSi and Co₂FeSi, and we have no test of one spin's gap against measurement."}, "notes": ["HSE06 exaggerates a metal's splitting of the spins, and can make a half-metal of one that really has no such gap, or no moments.", "The calculation keeps the crystal's symmetry, so it could miss a gap that needs orbitals or charges to order, or atoms to pair.", "The remaining notes are on the crystal's structure and ground state.", "Without a U, r²SCAN can turn an insulating oxide or halide with moments into a metal.", "r²SCAN can give a metal moments that are too large, or that the real one lacks, and can choose the wrong order."], "caution": "The crystal's structure or ground state is in some doubt; see the notes after the results.", "values": {"band_gap_eV": 0.0, "gap_of_one_spin_eV": 10.96, "sizes_of_the_largest_moments_within_atomic_spheres_μB": {"F": 0.15}}, "structure": {"cell": {"a": 9.37, "c": 6.463}, "sites": [["Ba", "2c", "1/3", "2/3", 0.25], ["B", "6h", 0.3957, 0.1012, 0.25], ["F", "6h", 0.0073, 0.4645, 0.25], ["F", "6h", 0.225, 0.0154, 0.25], ["F", "12i", 0.2014, 0.7499, 0.573]], "relaxed_in": "r²SCAN", "starting_structure": "a calculated one from the Alexandria database"}, "ground_state": {"method": "r²SCAN", "program": "dft", "energy_above_hull_meV_per_atom": 65, "band_gap_eV": 0.0, "magnetic_order": "ferromagnetic", "kind_of_order_is_decided_in_this_method": false}, "notes_on_the_results": {"notes": ["The bands touch, cross or nearly do, so any gap is under 0.05 eV.", "The band edges aren't followed once the gap has closed, so how far the bands overlap or have crossed is unknown.", "It is a half-metal in HSE06: the majority spin has a gap of 10.96 eV, with the Fermi level about 0.9 eV above the gap's lower edge.", "In r²SCAN it is a half-metal too.", "The remaining notes are on the crystal's structure and ground state.", "The magnetic order is undecided, since a rougher run with opposed spins, which are slight within the atomic spheres, ended near or below parallel spins and wasn't followed up.", "The ground state's Fermi level lies less than 0.1 eV below a gap of about 9.3 eV, with 2 holes between them for every 32 atoms."]}, "run_times": {"this_property": ["HSE06 single point with band energies (32 atoms, 45 k-points, bands at 6 k-points, spin-polarised): 5.6 min on 32 vCPUs (AMD EPYC)."]}}